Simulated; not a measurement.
{"formula": "Mo2IrPt", "space_group": "Pmm2", "property": "relaxed structure and formation energy", "method": {"name": "r²SCAN", "program": "dft", "known_error": "On alloys and other crystals with few anions or none in our tests, it missed measured formation enthalpies by 0.05 eV per atom and volumes by 1.5% on average. Its competing phases and elements may have used one too. Put on one zero, their energies agreed within 0.13 meV per atom in nine of ten, but about one magnetic run in fifty ended in another state."}, "notes": ["A learned potential took the relaxation's first steps, and DFT finished it. No distortion of lower symmetry was looked for, except any that an order of spins or orbitals brings, so the crystal may be unstable against one.", "The values with spin–orbit coupling rest on a further run, with no atom moved. All the others leave it out.", "The hull is built from a list of measured and predicted phases of these elements, in the same method. Most of those were relaxed by a learned potential and then loosely by DFT, which in a few left the potential's cell as it was.", "In our tests the cohesive energies of 22 transition metals missed by 0.4 eV per atom on average, and a compound carries its elements' errors in proportion.", "The states at the Fermi level are averaged over about 0.1 eV.", "A label such as Mo1 counts that element's sites, in the structure's order.", "The formation energy is relative to bcc Mo, fcc Ir and fcc Pt.", "Our list of phases has no other structure of this formula, so none was compared."], "values": {"formation_energy_eV_per_atom": -0.354, "energy_above_hull_meV_per_atom": 0, "cohesive_energy_eV_per_atom": 6.37, "band_gap_eV": 0.0, "states_at_fermi_level_per_eV_per_atom": 0.51, "unenhanced_sommerfeld_coefficient_mJ_per_K2_per_mol_of_atoms": 1.19, "density_g_per_cm3": 16.14, "volume_Å3_per_atom": 14.9, "magnetic_order": "none", "formation_energy_with_spin_orbit_eV_per_atom": -0.351, "band_gap_with_spin_orbit_eV": 0.0, "states_at_fermi_level_with_spin_orbit_per_eV_per_atom": 0.52, "dimensions_of_bonding": 3, "is_polar": true, "nearest_neighbours_Å": {"Mo–Ir": 2.73, "Mo–Pt": 2.73}, "neighbours": {"Mo1": "4 Pt at 2.73 Å, 4 Mo (2 at 2.75 and 2 at 2.76 Å) and 4 Ir (2 at 2.78 and 2 at 2.82 Å) [anticuboctahedron]", "Mo2": "4 Ir at 2.73 Å, 4 Mo (2 at 2.75 and 2 at 2.76 Å) and 4 Pt (2 at 2.79 and 2 at 2.81 Å) [anticuboctahedron]", "Ir": "8 Mo (4 at 2.73, 2 at 2.78 and 2 at 2.82 Å), 2 Ir at 2.75 Å and 2 Pt at 2.78 Å [anticuboctahedron]", "Pt": "8 Mo (4 at 2.73, 2 at 2.79 and 2 at 2.81 Å), 2 Pt at 2.75 Å and 2 Ir at 2.78 Å [anticuboctahedron]"}, "lowest_mixture_of_other_formulas": [{"formula": "MoIr", "space_group": "Pmma", "share_of_atoms": 0.5, "formation_energy_eV_per_atom": -0.34, "structure_is_from": "the Materials Project"}, {"formula": "MoPt", "space_group": "Pmma", "share_of_atoms": 0.5, "formation_energy_eV_per_atom": -0.348, "structure_is_from": "the Materials Project"}], "energy_above_that_mixture_meV_per_atom": -10}, "structure": {"cell": {"a": 2.745, "b": 4.448, "c": 4.881}, "sites": [["Mo", "1a", 0, 0, 0], ["Mo", "1b", 0, 0.5, 0.3342], ["Ir", "1c", 0.5, 0, 0.4954], ["Pt", "1d", 0.5, 0.5, 0.8357]], "relaxed_in": "r²SCAN", "before_relaxation": {"source": "a calculated one from the Open Quantum Materials Database", "space_group": "Pmm2", "cell": {"a": 2.764, "b": 4.472, "c": 4.899}, "sites": [["Mo", "1a", 0, 0, 0], ["Mo", "1b", 0, 0.5, 0.3345], ["Ir", "1c", 0.5, 0, 0.4963], ["Pt", "1d", 0.5, 0.5, 0.8359]]}}, "notes_on_the_results": {"notes": ["No lower state came from starting with parallel spins."]}, "run_times": {"relaxation_and_ground_state": ["The learned potential PET-MAD, first guess at the structure, which DFT may not use (4 atoms): 12 s on 4 vCPUs (AMD EPYC).", "r²SCAN single point, 4 runs (4 atoms): from 9 s (540 k-points, light settings) to 12 s (540 k-points, spin-polarised, light settings) on 4 vCPUs (AMD EPYC), summing to 43 s.", "r²SCAN relaxation (4 atoms, 600 k-points, 5 steps): 22 s on 4 vCPUs (AMD EPYC).", "r²SCAN relaxation (4 atoms, 3,520 k-points, 5 steps): 20 s on 16 vCPUs (AMD EPYC).", "r²SCAN single point with band energies (4 atoms, 672 k-points, bands at 570 k-points): 28 s on 4 vCPUs (AMD EPYC).", "r²SCAN single point with density of states (4 atoms, 2,592 k-points): 42 s on 4 vCPUs (Intel Xeon).", "r²SCAN+SOC single point with density of states (4 atoms, 2,592 k-points): 36 s on 16 vCPUs (AMD EPYC).", "Together these used 25 vCPU-minutes."]}}